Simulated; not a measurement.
{"formula": "Rb3LiPu2O6", "space_group": "C2/m", "property": "magnetic ground state among collinear orders", "method": {"name": "r²SCAN+U (U = 1 eV on Pu)", "program": "dft", "known_error": "Our tests don't give its error for the magnetic order of a compound of Np or Pu, and it can choose the wrong order, or give one to a crystal that really has none."}, "notes": ["The moments are spins alone, and a site's is that within a sphere whose radius is about 0.4 of its atom's shortest bond.", "A label such as O1 counts that element's sites, in the structure's order.", "The values with spin–orbit coupling rest on a further run, with no atom moved and the spins started along c. All the others leave it out. A small change in an actinide's spin doesn't show that the coupling matters little.", "The moments on plutonium are the spins alone, without the orbital moment, which opposes the spin and is usually as large or larger. The real moments on plutonium, and their order, may be quite different, or they may vanish."], "caution": "Some of these results are doubtful; see the notes after them.", "values": {"magnetic_order": "ferromagnetic", "kind_of_order_is_decided_in_this_method": false, "net_moment_μB_per_formula_unit": 8.0, "magnetisation_T": 0.45, "site_moments_μB": {"Pu": 3.59, "O1": -0.04, "O2": -0.06, "O4": -0.04, "O3": -0.03}, "with_spin_orbit": {"sizes_of_spin_moments_μB": {"Pu": 3.42}, "net_spin_moment_μB_per_formula_unit": 7.68}, "without_it_on_the_same_k_points": {"sizes_of_spin_moments_μB": {"Pu": 3.59}, "net_spin_moment_μB_per_formula_unit": 8.0}, "list_of_orders_from_another_structure_or_filling": [{"order": "parallel spins", "energy_meV_per_magnetic_atom": 0}, {"order": "spins opposed in none of the Pu–Pu pairs at 3.49 Å, none at 3.52 Å and all at 6.75 Å", "energy_meV_per_magnetic_atom": 0.1}, {"order": "spins opposed in none of the Pu–Pu pairs at 3.49 Å, all at 3.52 Å and all at 6.75 Å", "energy_meV_per_magnetic_atom": 0.9}, {"order": "spins opposed in none of the Pu–Pu pairs at 3.49 Å, all at 3.52 Å and none at 6.75 Å", "energy_meV_per_magnetic_atom": 1.9}, {"order": "spins opposed in all of the Pu–Pu pairs at 3.49 Å, none at 3.52 Å and all at 6.75 Å", "energy_meV_per_magnetic_atom": 16.8}]}, "structure": {"cell": {"a": 13.106, "b": 10.423, "c": 6.211, "beta": 99.61}, "sites": [["Rb", "2a", 0, 0, 0], ["Rb", "2d", 0, 0.5, 0.5], ["Rb", "4g", 0, 0.3489, 0], ["Rb", "4h", 0, 0.1601, 0.5], ["Li", "4i", 0.2627, 0, 0.6557], ["Pu", "8j", 0.2493, 0.1698, 0.2454], ["O", "4i", 0.1615, 0, 0.3627], ["O", "4i", 0.3386, 0, 0.1604], ["O", "8j", 0.1545, 0.1921, 0.909], ["O", "8j", 0.1641, 0.3275, 0.4029]], "relaxed_in": "r²SCAN+U (U = 1 eV on Pu)", "starting_structure": "a calculated one from the Alexandria database"}, "ground_state": {"method": "r²SCAN+U", "program": "dft", "energy_above_hull_meV_per_atom": 40}, "notes_on_the_results": {"notes": ["By their coarse meshes of k-points, the list's energies can be several meV off.", "The runs in the list of orders had another structure, spin state or filling of the orbitals than the ground state, so their energies don't measure the coupling of its spins.", "The crystal's relaxation began in space group C2/m with 12 atoms in the primitive cell, and didn't keep that symmetry.", "The magnetic order is undecided, since an order that lay near or below parallel spins in rougher runs has no final run on this structure. The values are for the lowest that has one.", "This is the lowest state found from 17 collinear starts. The list's distances and energies, per Pu, are from rougher runs with fewer k-points, on the structure to which parallel spins first relaxed. With the two compared states relaxed and with the full k-points, the best other state (spins opposed in none of the pairs at 3.49 Å, all at 3.52 Å and all at 6.75 Å) lies 8.6 meV per Pu higher. The list leaves out further states, from +3.0 up.", "Parallel spins gain 32 meV per Pu by a distortion that changes the crystal's symmetry, to which an opposed order led. Much of that gain may come from another filling of the f orbitals, and not from the atoms' moves.", "Another order, which lay 0.1 meV per Pu above parallel spins in the rougher runs, has no final run on this state's structure. So their lead may be smaller.", "The electrons with a U may settle in several states, and this is the lowest that a search found in this cell. The orbitals with a U have less symmetry than the starting structure, and the atoms were free to follow. An order of f orbitals can distort a crystal far more here than it really does."]}}